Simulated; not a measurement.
{"formula": "ZrP", "space_group": "P6_3/mmc", "property": "core-level shift in X-ray photoemission", "of": {"line": "Zr 3d", "reference": "zirconium, in space group 194"}, "method": {"name": "r²SCAN without spin–orbit coupling, with a core electron lifted to the Fermi level on one atom in a supercell of 72 atoms, and the valence electrons relaxed (ΔSCF). Our own script subtracts the reference crystal's result", "program": "VASP 6.6.1", "known_error": "In our tests on 43 lines of metals it missed the measured shifts by 0.3 eV on average, and Pd's and Pt's in intermetallics were about 0.6 too high."}, "notes": ["A positive shift is a higher binding energy than the reference's. The initial-state part is from the level's depth in the ground state, and the screening part is positive where the hole is screened less well than in the reference. Satellites, vibrations and surfaces are left out.", "The level's depth is from the crystal's own cell, and the screening part from two runs of the supercell with the same settings, with the hole and without. There the hole's atom is a species of its own, and the others may have softer PAW files.", "The reference was calculated at its measured structure."], "caution": "The crystal's structure or ground state is in some doubt; see the notes after the results.", "structure": {"cell": {"a": 3.71, "c": 12.558}, "sites": [["Zr", "4f", "1/3", "2/3", 0.616], ["P", "2a", 0, 0, 0], ["P", "2c", "1/3", "2/3", 0.25]], "relaxed_in": "r²SCAN", "starting_structure": "a calculated one from the Materials Project"}, "values": {"binding_energy_from_the_fermi_level_eV": 179.55, "binding_energy_shift_eV": 0.75, "initial_state_part_eV": 0.65, "screening_part_eV": 0.11, "counted_from": "the Fermi level", "reference_counted_from": "the Fermi level"}, "ground_state": {"method": "r²SCAN", "program": "our DFT code", "energy_above_hull_meV_per_atom": 0, "magnetic_order": "none"}, "notes_on_the_results": {"notes": ["The remaining notes are on the crystal's structure and ground state.", "Learned potentials relaxed some other structures of this formula and put them higher, and DFT didn't calculate them, so one may still be lower."]}, "run_times": {"this_property": ["VASP, r²SCAN ground state with its core levels, 2 runs: 45 s (2 atoms, 5,733 k-points) and 55 s (8 atoms, 676 k-points) on 16 vCPUs (AMD EPYC).", "VASP, r²SCAN ΔSCF core-level binding energy from a ground state and a core-hole run, 2 runs: 9.2 min (36 atoms, 48 k-points) and 30 min (72 atoms, 3×3×3 k-mesh) on 16 vCPUs (AMD EPYC).", "Together these used 11 vCPU-hours.", "Its runs, timed or not, include those on its reference."]}}